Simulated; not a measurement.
{"formula": "La4RuZn2", "space_group": "C2/m", "property": "orbital make-up of the electronic states", "method": {"name": "r²SCAN, with Löwdin's projections of the states", "program": "our DFT code", "known_error": "In our tests on 61 crystals, our DFT code and VASP agreed within 0.05 eV on a centre and 1 point on a share nine times in ten, but another choice of orbitals often changes a share by 10 to 60% of itself, and typically moves a centre by 0.1 eV, or by 0.3 for an early metal's d and 0.7 for a metal's p."}, "notes": ["Our DFT code projects the states on free atoms' orbitals, made orthogonal by Löwdin's method, and our own script averages over energy, so counts and shares are approximate.", "A shell's centre is the mean energy of the middle 80% of its filled states, over all its element's atoms, and its marks are the means around their 10% and 90% points. Its count includes its share of the bonds, so a formally empty shell has one too.", "In our tests against measurement (in arXiv:1505.05245 and arXiv:2007.11150), r²SCAN put the d states of Zn and Cd 1.6 to 3.2 eV too high.", "Energies are from the Fermi level, and states are counted down to −12 eV, or −17 for La 5d and Zn 3d. A shell may have gaps between its marks, so its centre is a mean and needn't be a level. Weight in a distant band can pull a mark far out, and the centre too.", "Densities of states are of both spins, and are converged to about 5%, except beside narrow peaks and in dips. Those at the Fermi level are averaged over about 0.1 eV, so beside a steep edge they take in its tail.", "The rest of the states lies in shells that aren't named, such as most elements' outer s, or in no orbital, as between the atoms. Most metals' empty p shells aren't projected on, so their neighbours' counts and shares take in part of that weight.", "The d shell of La is wide enough to take in part of the neighbours' states, so its weight in the filled states and at the Fermi level can be too high.", "The f shell of La is empty in the free atom, so its count is mixed in from other states, and its weight in the filled states and at the Fermi level depends much on the projection."], "structure": {"cell": {"a": 11.04, "b": 4.861, "c": 8.662, "beta": 122.63}, "sites": [["La", "4i", 0.0802, 0, 0.353], ["La", "4i", 0.3205, 0, 0.9338], ["Ru", "2a", 0, 0, 0], ["Zn", "4i", 0.3733, 0, 0.3418]], "relaxed_in": "r²SCAN", "starting_structure": "a calculated one from the Alexandria database"}, "values": {"filled_shells": {"La 5d": {"electrons_per_atom": 2.4, "centre_eV": -1.48, "lower_mark_eV": -3.7, "upper_mark_eV": -0.2}, "La 4f": {"electrons_per_atom": 0.2, "centre_eV": -1.36, "lower_mark_eV": -2.9, "upper_mark_eV": -0.2}, "Ru 4d": {"electrons_per_atom": 7.3, "centre_eV": -2.1, "lower_mark_eV": -2.6, "upper_mark_eV": -1.3}, "Zn 3d": {"electrons_per_atom": 9.9, "centre_eV": -7.18, "lower_mark_eV": -7.4, "upper_mark_eV": -7.0}}, "states_at_the_fermi_level_per_eV_per_atom": 1.03, "mean_states_per_eV_per_atom_in_ranges_from_the_fermi_level": {"−1.5 to 0 eV": 0.79, "−0.3 to 0 eV": 0.89, "0 to 0.3 eV": 1.07, "0 to 1.5 eV": 1.09}, "shares_at_the_fermi_level_percent": {"La 5d": 67, "La 4f": 6, "Ru 4d": 4, "the rest": 21}, "states_at_the_fermi_level_per_eV_per_atom_of_its_element": {"La 5d": 1.21, "La 4f": 0.12, "Ru 4d": 0.32, "Zn 3d": 0.015}}, "ground_state": {"method": "r²SCAN", "program": "our DFT code", "energy_above_hull_meV_per_atom": 50, "magnetic_order": "none"}, "notes_on_the_results": {"notes": ["Within 1.5 eV of the Fermi level the density of states, per eV and atom and averaged over about 0.1 eV, is highest (1.35) at +1.25 eV. Within 1.5 eV of the Fermi level it is lowest (0.53) at −0.95 eV."]}, "run_times": {"this_property": ["Our DFT code, r²SCAN single point with density of states (7 atoms, 8×8×8 k-mesh, 15×15×15 k-mesh for the density of states): 54 s on 16 vCPUs (AMD EPYC)."]}}